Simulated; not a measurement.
{"formula": "Ni5Si3", "space_group": "I4cm", "property": "optical response and colour of a metal", "method": {"name": "r²SCAN", "program": "dft", "known_error": "In our tests on 21 metals, its reflectance near 633 nm missed the measured one by 4 percentage points in the median, but by 19 to 28 in copper, TiN and AuAl₂, and in an earlier test by 38 in VN."}, "notes": ["The spectrum is that of independent particles, without local fields or spin–orbit coupling. The free electrons' damping isn't calculated, but taken as 0.1 eV. The transitions between bands are smeared by 0.1 eV, and their lifetimes, which would smooth peaks and dips, are left out.", "A reflectance is a flat surface's at normal incidence, and the colour is that of its mirror reflection in daylight. They and ε are means over polarisations. The film is free-standing and has that mean ε, and the sunlight is AM1.5G. The sphere is far smaller than the wavelength, and a value for a range is a mean over photon energy.", "The lowest plasmon is taken as the first energy at which ε₁ rises through zero with an ε₂ under 2, or under 5 if that zero is sharp. The strongest peak of energy loss can lie far higher. Over 8 eV ε₁ often grazes zero, so the plasmon can be many eV wide, and another zero could have counted. Its energy hasn't been tested against measurement."], "caution": "The crystal's structure or ground state is in some doubt; see the notes after the results.", "structure": {"cell": {"a": 8.476, "c": 5.04}, "sites": [["Ni", "4b", 0.5, 0, 0], ["Ni", "16d", 0.0721, 0.2137, 0.156], ["Si", "4a", 0, 0, 0.4096], ["Si", "8c", 0.1631, 0.6631, 0.2598]], "relaxed_in": "r²SCAN", "starting_structure": "a calculated one from the Alexandria database"}, "values": {"unscreened_plasma_energy_of_free_electrons_eV": 2.51, "least_unscreened_plasma_energy_over_polarisations_eV": 1.62, "polarisation_of_plasmon_and_onset": "along c", "lowest_plasmon_eV": 19.61, "interband_onset_eV": null, "reflectance_percent": {"450 nm": 44, "550 nm": 52, "633 nm": 55, "650 nm": 56}, "permittivity_at_633_nm": {"ε1": -0.56, "ε2": 21}, "interband_ε2": {"0.5 eV": 61, "0.75 eV": 34, "1 eV": 27, "1.25 eV": 24, "1.5 eV": 27, "2 eV": 20, "3 eV": 9.8, "5 eV": 9.3}, "plasmonic_quality_−ε1/ε2_at_633_nm": 0.03, "colour_CIELAB": {"L*": 77, "a*": 0, "b*": 8, "C*": 8}, "sunlight_absorbed_by_an_opaque_piece_percent": 45, "daylight_through_a_10_nm_film_percent": 26, "width_of_hyperbolic_range_eV": 0.0, "absorption_of_a_small_sphere_in_water_um2_per_um3": {"400 to 700 nm": 18, "700 to 1350 nm": 4.7}, "mean_interband_ε2_from_800_to_2500_nm": 31}, "ground_state": {"method": "r²SCAN", "program": "dft", "energy_above_hull_meV_per_atom": 53, "magnetic_order": "none"}, "notes_on_the_results": {"notes": ["The free electrons' plasma energy is 2.51 eV (1.6 across c and 3.7 along c). The plasmon is given for light polarised along c, where the crystal conducts best. That polarisation's ε₁ first rises through zero at 2.66 eV, but with an ε₂ of 9.6 that is too damped to count as a plasmon. The lowest zero that is sharp, or has little loss, is the plasmon at 19.61 eV.", "For light polarised along c, the ε₂ of the transitions between bands is already over 1 at 0.3 eV, the lowest energy that is looked at, so no onset is given. A clear window, in which it stays under 1 just above the plasmon, is looked for only where the plasmon lies under 5 eV.", "At 633 nm, depending on the polarisation, it reflects 57% across c and 50% along c, a contrast of 7 points.", "The absorption of a small sphere of it in water has no strong, clear peak between 0.5 and 5 eV, but rises to 41 μm² per μm³ by 5 eV. The sphere's plasmon needs ε₁ near −3.5 and a small ε₂.", "From 0.3 eV, the lowest energy that is looked at, to 2.01 eV, ε₁ is negative for one polarisation and positive for another, and that is the widest of several such stretches. But to count as hyperbolic it has to be larger in size than ε₂ in both, and no such range is 0.05 eV wide. Within that stretch it comes nearest at 1.20 eV, where ε is 18 + 27i across c and −15 + 18i along c.", "The remaining notes are on the crystal's structure and ground state.", "Another structure of this formula, one built by analogy with a form of Ni₅Ge₃, in space group C2/c, lies 25 meV per atom below the crystal."]}, "run_times": {"this_property": ["r²SCAN single point with independent-particle optics (16 atoms, 320 k-points, 80-point k-mesh for the optics, 214 bands, k·p interpolation between the k-points): 2.6 min on 4 vCPUs (AMD EPYC)."]}}